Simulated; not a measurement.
{"material": "AlN with Mg on 8.33% of the cation sites and V on 4.17% of the cation sites, stress-free", "series": ["AlN with 4 Mg on cation sites and 2 X on cation sites, in a cell of 48 formula units, stress-free: the element X changes", "AlN with 2n Mg on cation sites and n V on cation sites, in a cell of 48 formula units, stress-free: the number n changes", "AlN with 4 X on cation sites and 2 V on cation sites, in a cell of 48 formula units, stress-free: the element X changes"], "method": "Plane-wave PAW DFT in our DFT code, with static nuclei, in a neutral periodic cell of 48 formula units, Al42Mg4V2N48. Structures were searched with the learned potential PET-MAD, which also proposed the steps, and relaxed on r²SCAN+rVV10's forces at the k-point (¼, ¼, ¼). Values in r²SCAN, PBEsol and LDA are each relaxed again in that functional, on its own lattice, and HSE06's are single points on the r²SCAN+rVV10 structures. Energies, gaps and charges are taken on four k-points that include Γ, after a search for lower electronic states, which also tries spin in the main method, and in the others if the gap is narrow. A gap is between the last filled and the first empty level there, a defect's included. The smooth cutoff is centred at 570 eV, or 510 eV in HSE06. The cell's size and c/a are free, and it keeps its hexagonal shape. The cations are in one fixed quasi-random arrangement. Coordinations are Hoppe's effective ones, with their weighted bond lengths. The dopants' and vacancies' sites aren't searched again in the reversed state, so it can differ in energy. Uniform reversal is a climbing elastic band on which the columns of atoms along c are held in step. The atoms are otherwise free. A barrier is its top over the starting state. That top wasn't tested for a second unstable direction, so a lower way may lie beside it. The polarisation is half the charge that a reversal moves along c, by Berry phases. Those phases, and the images' and the reversed state's energies, are at (¼, ¼, ¼). The steepest slope is the field along c at which the band's own path would run downhill throughout. Nothing is relaxed in a field, so it only estimates the intrinsic coercive field. Real films switch by nuclei and moving walls, at lower fields. The free path holds no atoms, and its barrier depends on the cell's size. It was searched with PET-MAD, on which its way between the saddles rests. The other methods have only the saddle that is highest in the main one.", "known_errors": ["The checks against measurements give mean differences, for r²SCAN+rVV10 unless another method is named. Our marks were set beforehand. A value's is in brackets, and changes between compositions or stresses have to be within 50% of their size, with 80% going the right way.", "The polarisation, against the remanent one of AlScN, AlBN, AlYN, AlGdN, GaScN and ZnMgO films: 7% off on 15 values (mark 10%); the changes are 37% off; 6 of 6 go the right way. This met our marks.", "The steepest slope of a uniform reversal's energy against its polarisation, in stress-free cells, against alloy films' coercive fields: 4.0 times as large on 9 values (mark 50%). This missed our marks. In clamped AlScN it's 6 times. Films switch by nuclei and moving walls.", "That slope's relative changes, against those of coercive fields: the changes are 39% off; 12 of 14 go the right way. This met our marks.", "Barriers have no measured values. Other dopants weren't checked, nor the effects of vacancies.", "VASP's r²SCAN+rVV10 differs by 1% on 6 barriers (of 228 meV per formula unit on average).", "In undoped crystals, on 24 barriers (of 409 meV per formula unit on average), the differences from the RPA are 3% for r²SCAN+rVV10, 4% for r²SCAN, 8% for PBEsol, 4% for LDA and 2% for HSE06.", "The free path is searched twice, the second time harder, and the lower sound one is kept. ", "Our DFT code warns that the Berry phases' mesh is coarse, but 2×2×4 k-points changed 7 polarisations by 0.2% at most.", "Another quasi-random arrangement of the dopants changed 12 uniform barriers by 4% on average, and 19 meV per formula unit at most."], "starting_state": {"r²SCAN+rVV10": {"a_A": 3.129, "c_A": 4.989, "c_over_a": 1.594, "mean_u": 0.3828, "least_and_most_buckling_of_a_column_A": [0.49, 0.63], "volume_per_cation_site_A3": 21.15, "by_element": {"Al": {"coordination": 4.0, "bond_A": 1.889, "bader_charge_e": 2.5}, "Mg": {"coordination": 4.0, "bond_A": 2.034, "bader_charge_e": 1.69}, "V": {"coordination": 3.9, "bond_A": 1.816, "bader_charge_e": 2.01}, "N": {"coordination": 3.9, "bond_A": 1.893, "bader_charge_e": -2.41}}}, "gap_eV": {"r²SCAN+rVV10": 1.85, "HSE06": 2.85}}, "uniform_reversal": {"by the layered hexagonal structure": {"motion": "Each buckled layer flattens, and buckles the other way.", "barrier_meV_per_formula_unit": {"r²SCAN+rVV10": 176.9, "r²SCAN": 185.6, "PBEsol": 147.8, "LDA": 145.0, "HSE06": 178.6}, "polarisation_uC_per_cm2": {"r²SCAN+rVV10": 131.6, "r²SCAN": 131.4, "PBEsol": 130.4, "LDA": 132.5}, "steepest_slope_as_a_field_there_and_back_MV_per_cm": {"r²SCAN+rVV10": [25.5, 25.8], "r²SCAN": [26.5, 26.7], "PBEsol": [21.9, 22.0], "LDA": [21.9, 22.2]}, "reversed_state's_energy_meV_per_formula_unit": {"r²SCAN+rVV10": 4.6, "r²SCAN": 4.6, "PBEsol": 4.3, "LDA": 4.3}, "r²SCAN+rVV10": {"anions'_mean_travel_against_the_cations_A": 1.169, "effective_charge_of_an_anion_over_that_travel_e": -2.97, "images": {"charge_switched_uC_per_cm2": [0.0, 8.1, 19.7, 36.8, 61.0, 92.7, 136.0, 173.8, 203.9, 227.3, 243.8, 255.0, 263.2], "energy_meV_per_formula_unit": [0.0, 15.0, 53.2, 106.1, 154.1, 173.1, 165.9, 177.0, 158.0, 109.5, 57.5, 20.2, 4.6], "largest_force_left_eV_per_A": 0.08}}, "top": {"r²SCAN+rVV10": {"a_A": 3.278, "c_A": 4.301, "c_over_a": 1.312, "mean_u": 0.535, "least_and_most_buckling_of_a_column_A": [-0.17, -0.12], "volume_per_cation_site_A3": 20.01, "by_element": {"Al": {"coordination": 4.2, "bond_A": 1.922, "bader_charge_e": 2.52}, "Mg": {"coordination": 4.5, "bond_A": 2.056, "bader_charge_e": 1.71}, "V": {"coordination": 3.9, "bond_A": 1.851, "bader_charge_e": 2.02}, "N": {"coordination": 4.2, "bond_A": 1.926, "bader_charge_e": -2.43}}}, "gap_eV": {"r²SCAN+rVV10": 0.62, "HSE06": 1.53}}}}, "lowest_free_path_found": {"search": "PET-MAD relaxed 10 paths, towards 1 reversed state. The one that was kept, by its r²SCAN+rVV10 top, began as the route by the layered hexagonal structure, taken by single columns. It has 16 high summits in PET-MAD, of which r²SCAN+rVV10 refined 1.", "barrier_meV_per_formula_unit": {"r²SCAN+rVV10": 84.2, "r²SCAN": 80.9, "PBEsol": 81.7, "LDA": 84.9, "HSE06": 80.8}, "r²SCAN+rVV10": {"barrier_eV_per_cell": 4.04, "barrier_over_the_lowest_uniform_one": 0.48, "columns_at_the_top": {"under a fifth of the way": 13, "on their way": 1, "over four fifths of the way": 10}}, "top": {"r²SCAN+rVV10": {"a_A": 3.14, "c_A": 5.043, "c_over_a": 1.606, "mean_u": 0.4862, "least_and_most_buckling_of_a_column_A": [-0.66, 0.65], "volume_per_cation_site_A3": 21.54, "by_element": {"Al": {"coordination": 3.9, "bond_A": 1.885, "bader_charge_e": 2.5}, "Mg": {"coordination": 3.9, "bond_A": 2.032, "bader_charge_e": 1.7}, "V": {"coordination": 3.9, "bond_A": 1.812, "bader_charge_e": 2.0}, "N": {"coordination": 3.8, "bond_A": 1.889, "bader_charge_e": -2.41}}}, "gap_eV": {"r²SCAN+rVV10": 1.49, "HSE06": 2.48}}}, "changes": {"from": "AlN, stress-free", "the barrier to uniform reversal by the layered hexagonal structure, in meV per formula unit": {"r²SCAN+rVV10": -49.3, "r²SCAN": -49.2, "PBEsol": -46.7, "LDA": -49.1, "HSE06": -45.0, "methods_agree_on_the_sign": "yes"}, "the barrier on the lowest free path found, in meV per formula unit": {"r²SCAN+rVV10": -10.8, "r²SCAN": -10.5, "PBEsol": -10.8, "LDA": -11.1, "HSE06": -11.2, "methods_agree_on_the_sign": "yes"}, "the polarisation that reverses by the layered hexagonal structure, in μC/cm²": {"r²SCAN+rVV10": -3.4, "r²SCAN": -3.3, "PBEsol": -3.4, "LDA": -3.5, "methods_agree_on_the_sign": "yes"}}, "r²SCAN+rVV10_structure_at_the_top_by_the_layered_hexagonal_structure": {"cell_A": [[9.833, 0.0, 0.0], [0.0, 11.354, 0.0], [0.0, 0.0, 8.602]], "fractional_positions": {"Al": "0.9997 0.0002 0.9632; 0.1687 0.2484 0.9632; 0.0003 0.1654 0.2092; 0.1669 0.4159 0.2111; 0.9997 0.0004 0.4609; 0.1643 0.2506 0.4605; 0.9996 0.1670 0.7144; 0.1582 0.4141 0.7115; 0.9981 0.4980 0.9690; 0.1666 0.7519 0.9712; 0.0024 0.6652 0.2083; 0.1681 0.9190 0.2115; 0.9989 0.4984 0.4538; 0.1618 0.7520 0.4539; 0.9983 0.6618 0.7153; 0.1658 0.9199 0.7119; 0.3339 0.0019 0.9638; 0.4995 0.2484 0.9595; 0.3339 0.1672 0.2184; 0.4972 0.4148 0.2165; 0.5033 0.2499 0.4628; 0.3334 0.1663 0.7038; 0.3336 0.5001 0.9710; 0.5005 0.7527 0.9597; 0.3322 0.6649 0.2111; 0.4992 0.9198 0.2156; 0.5030 0.7525 0.4672; 0.5005 0.9215 0.7073; 0.6673 0.9990 0.9638; 0.8325 0.2495 0.9663; 0.6665 0.1646 0.2092; 0.6690 0.0002 0.4599; 0.8335 0.2475 0.4569; 0.6674 0.1652 0.7140; 0.8364 0.4148 0.7113; 0.6673 0.4987 0.9452; 0.8350 0.7525 0.9565; 0.8339 0.9188 0.2141; 0.6694 0.4995 0.4787; 0.8368 0.7514 0.4690; 0.6706 0.6689 0.7075; 0.8343 0.9193 0.7095", "Mg": "0.3317 0.9998 0.4620; 0.4988 0.4146 0.7062; 0.3319 0.4977 0.4561; 0.8327 0.4145 0.2141", "V": "0.3281 0.6677 0.7120; 0.6660 0.6664 0.2163", "N": "0.0016 0.9984 0.2273; 0.1647 0.2505 0.2269; 0.0001 0.1646 0.4812; 0.1555 0.4130 0.4833; 0.9984 0.9997 0.7323; 0.1671 0.2486 0.7319; 0.0006 0.1658 0.9779; 0.1676 0.4161 0.9758; 0.0092 0.5052 0.2238; 0.1681 0.7502 0.2258; 0.0004 0.6658 0.4819; 0.1547 0.9104 0.4838; 0.9981 0.5002 0.7362; 0.1678 0.7466 0.7343; 0.9993 0.6693 0.9775; 0.1656 0.9156 0.9763; 0.3331 0.9985 0.2209; 0.5028 0.2487 0.2271; 0.3328 0.1770 0.4743; 0.5114 0.4144 0.4671; 0.3332 0.9990 0.7356; 0.4999 0.2398 0.7309; 0.3335 0.1672 0.9847; 0.5029 0.4189 0.9862; 0.3316 0.5022 0.2190; 0.5006 0.7469 0.2307; 0.3327 0.6790 0.4867; 0.5111 0.9122 0.4789; 0.3195 0.5138 0.7371; 0.5004 0.7483 0.7292; 0.3357 0.6709 0.9762; 0.5014 0.9145 0.9811; 0.6666 0.9978 0.2275; 0.8332 0.2384 0.2282; 0.6683 0.1638 0.4807; 0.8339 0.4161 0.4816; 0.6689 0.9974 0.7318; 0.8334 0.2492 0.7313; 0.6668 0.1643 0.9781; 0.8292 0.4172 0.9749; 0.6574 0.5159 0.2337; 0.8331 0.7466 0.2317; 0.6687 0.6697 0.4770; 0.8344 0.9162 0.4755; 0.6759 0.5083 0.7244; 0.8343 0.7520 0.7275; 0.6674 0.6690 0.9837; 0.8339 0.9148 0.9838"}}, "run_times": ["one route's r²SCAN+rVV10 relaxations and elastic bands in our DFT code, with starts and steps from PET-MAD (96 atoms): 842 s on 8 vCPUs (Intel Xeon 6975P-C).", "a search for paths with PET-MAD, and its r²SCAN+rVV10 saddles in our DFT code, 2 runs (96 atoms): 2,250 to 6,286 s each on 16 vCPUs (Intel Xeon 6975P-C, Intel Xeon Platinum 8259CL).", "r²SCAN+rVV10 single points in our DFT code, with a search for lower electronic states and Bader charges (96 atoms): 1,029 s on 8 vCPUs (AMD EPYC 9755).", "the phases, bands and saddle relaxed again in r²SCAN, in our DFT code, with steps from PET-MAD (96 atoms): 480 s on 8 vCPUs (AMD EPYC 9755).", "r²SCAN single points in our DFT code, with a search for lower electronic states (96 atoms): 504 s on 8 vCPUs (AMD EPYC 9755).", "the phases, bands and saddle relaxed again in PBEsol, in our DFT code, with steps from PET-MAD (96 atoms): 287 s on 8 vCPUs (AMD EPYC 9755).", "PBEsol single points in our DFT code, with a search for lower electronic states (96 atoms): 328 s on 8 vCPUs (AMD EPYC 9755).", "the phases, bands and saddle relaxed again in LDA, in our DFT code, with steps from PET-MAD (96 atoms): 377 s on 8 vCPUs (AMD EPYC 9755).", "LDA single points in our DFT code, with a search for lower electronic states (96 atoms): 303 s on 8 vCPUs (AMD EPYC 9755).", "HSE06 single points in our DFT code, with a search for lower electronic states (96 atoms): 107 s on one H100.", "r²SCAN+rVV10 single points in our DFT code, with a search for lower electronic states and Berry phases (96 atoms): 355 s on 8 vCPUs (AMD EPYC 9755).", "r²SCAN single points in our DFT code, with a search for lower electronic states and Berry phases (96 atoms): 347 s on 8 vCPUs (AMD EPYC 9755).", "PBEsol single points in our DFT code, with a search for lower electronic states and Berry phases (96 atoms): 93 s on 8 vCPUs (AMD EPYC 9755).", "LDA single points in our DFT code, with a search for lower electronic states and Berry phases (96 atoms): 70 s on 8 vCPUs (AMD EPYC 9755)."]}